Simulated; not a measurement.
{"property": "capture of carriers at a defect's level", "host": "monoclinic HfO₂", "formula": "HfO2", "space_group": "P2_1/c", "defect": "S on a site of O", "symbol": "S_O", "level": "(+6/+5)", "lies_on": "site 2 of O's 2 kinds (3 Hf at a mean 2.08 Å in the crystal)", "method": "Every value is calculated by DFT, and not measured, in our plane-wave PAW DFT code. Each is under its method's name: the screened hybrid HSE06; DD-r²SCAN, which is r²SCAN with a share of 1/ε∞ = 0.22 of unscreened exact exchange; the middle-range hybrid HISS; or plain r²SCAN, whose gap is too narrow. The cell has 144 sites, on r²SCAN's lattice, with one mean-value k-point and smooth cutoffs centred on 510 eV (HSE06 and HISS) and 540 eV (DD-r²SCAN and r²SCAN). Each charge's start came from a search of many sites, shapes and spins in r²SCAN and HSE06, on an earlier build. HSE06 relaxed those starts. To find two states that a downhill path joins, one charge's structure is then given the other charge and relaxed. Each method relaxed both states at those spins, and followed each along the line through the minima, with closed shells kept unpolarised. Lower electronic states were searched for at both minima's structures, and not at the other points. The points take a looser SCF tolerance than the default, which moved a test's energy by under 0.2 meV. Where the carrier leaves its orbital on the defect, the difference of the two curves is extended as a straight line. Levels have Kumagai and Oba's correction (Phys. Rev. B 89, 195205), and count from that method's own band edges. The ions beyond the cell are added, as a second vibration that a point charge displaces, to the relaxation energies, Huang–Rhys factors, light, barriers and cross-sections. Cross-sections follow Alkauskas, Yan and Van de Walle (Phys. Rev. B 90, 075202), on each method's anharmonic curves. All take HSE06's electron–phonon coupling with the bands within 26 meV of the edge, uncorrected for the cell's charge, and a point charge's Sommerfeld factor at HSE06's harmonic mean mass. That analysis is by our own code. There is no spin–orbit coupling, dispersion term, vibrational entropy or narrowing of the gap by vibrations.", "lab_check": {"result": "This kind missed most of the marks that were set before it was compared with measurements. Only its levels passed. The figures are HSE06's, mostly for Si, Ge and GaN, and no gate oxide or silicon nitride was checked.", "levels": "Passed in HSE06 and DD-r²SCAN, and missed in the other two. 55 of 57 were found, and missed by 0.13 eV on average (10% of the gap), and by up to 0.67. DD-r²SCAN's missed by 0.13, HISS's by 0.18 and r²SCAN's by 0.28. Differences within a host missed by 0.14 eV, which is 90% of their mean size, though those over 0.2 eV had the right sign in 93% of pairs. The only three in oxides (Ga₂O₃ and ZnO) were all about 0.4 eV too shallow (34 to 71% of their depth). HSE06's gaps of GaN and AlN are 8% too narrow, and the other hybrids' 5 to 16% too wide. Oxides' gaps may be further off.", "relaxation_energies": "Missed. 20 were too large by 0.17 eV on average (53% of the measured mean), as an offset and not a factor, and the other hybrids' were larger still. In GaN about 0.07 eV of that comes from how the measured ones are defined. Changes within a host were good to 28%, and those over 0.1 eV had the right sign in 96% of pairs. Ten phonon energies were 37% too low, largely as they leave out the ions beyond the cell.", "light": "Missed. All 16 energies were too low, by 0.45 eV on average (17%; DD-r²SCAN's missed by 12% and HISS's by 11%) and by up to 1.3 in ZnO, though changes over 0.2 eV within a host all had the right sign. Ten widths in GaN were within 11% on average, but their order was unreliable.", "cross_sections": "Missed badly. 30 of 44 got a value. The 16 that release under three times their relaxation energy were off by a median factor of 10, and by up to 10⁵. The other 14 were off by a median factor of about 6,000, and by up to 10¹⁰ or more, nearly all too low, as were all 7 at attractive centres.", "barriers": "Missed. The cross-sections' own had a value for only 11, which missed by 0.02 eV on average, or as much as their size. Of the 16 classical barriers on the curves, 8 were under 0.1 eV, and the rest were 0.12 to 2.3 eV. So a high barrier or a small cross-section here doesn't show that the real capture is slow."}, "known_error": "A random sample, of 69 levels of 25 defects, was repeated in HSE06 in a cell about twice as large, at one k-point. In gaps over 2 eV the levels moved by 0.3% of the gap on average, the relaxation energies by 1.5% of their mean and the barriers by 5% of theirs. In narrower gaps those were 1.3%, 7% and 27%, the last mostly in a few cases. Cross-sections typically moved under twofold, but at worst by over 10⁵ (in Ge). By the later, fuller set of those repeats, about one in nine distances between the minima, and one in seven Huang–Rhys factors, moved by 10% or more. Searching 26 crossings in all coordinates changed their barriers by about 20% of their mean, and lowered 5 by over 0.1 eV. In a small cell, VASP's HSE06 repeated 172 sums of the two relaxation energies to 0.3% of their mean in the wider gaps, and to 0.5% in the narrower. In one more it ended in another electronic state, and was 55% higher. A barrier that rests on an extended curve is rough. Searching 61 defects again, with three times the random moves, found a lower state at 7 of their 183 stable charges (4%).", "definitions": "Q is the mass-weighted distance along the straight line from the higher charge's minimum (x = 0) to the lower's (x = 1). A charge's relaxation energy is its energy at the other's structure above its own minimum. Its phonon energy is from the cell's curvature along Q about that minimum, and its Huang–Rhys factor counts the phonons in its relaxation. A barrier on the curves is the least classical energy at which the two states meet, with the carrier at its band's edge. Tunnelling or a crossing off the line can make a real activation energy far lower, and a repulsive centre's field adds to it. Marcus's is (released − λ)²/4λ, for the mean relaxation energy λ, where the two are within twofold. A capture is inverted if it releases more than the final charge's relaxation energy. Light's energies are vertical ones, between the level and that band's edge. They're given where they lie in the gap and both charges keep the carrier on the defect, and don't show that it glows. A width is at half height, for a Gaussian. It takes one vibration along the line for all those in the cell, and so is narrower than they would give wherever soft and stiff ones both take part. A cross-section is for direct capture by many phonons alone, into one final structure, and is the coefficient over √(3kT/m), with the density-of-states mass. It leaves out capture through excited or hydrogen-like states, other vibrations, Auger capture and light, so a real one can be far larger. The carrier is taken to be in its band, though many oxides trap holes by themselves. A host's atom between the sites, with an empty site beside it, has sometimes just swung aside by about 1 Å, with its bonds whole. A small v is a vacancy.", "notes_with_values_in_HSE06_unless_they_name_another_method": ["In this host HSE06 traps a hole with no defect, about 0.11 eV from its band's edge. So a defect binds one only by as much as its level is deeper than that.", "Some of these results are doubtful; see the notes after them."], "band_gap_eV": {"HSE06": 5.72, "DD-r²SCAN": 6.58, "HISS": 6.58, "r²SCAN": 4.59}, "level_above_valence_band_eV": {"HSE06": 2.86, "DD-r²SCAN": 3.28, "HISS": 3.53, "r²SCAN": 1.91}, "distance_between_the_minima_u½Å": {"HSE06": 3.98, "DD-r²SCAN": 4.0, "HISS": 4.01, "r²SCAN": 4.09}, "longest_move_of_an_atom_Å": {"HSE06": 0.4, "DD-r²SCAN": 0.4, "HISS": 0.38, "r²SCAN": 0.45}, "part_of_each_relaxation_energy_from_ions_beyond_the_cell_eV": 0.28, "states": [{"charge": 6, "net_spin_μB": 0, "structure_in_HSE06": "One O lies between the sites, with 1 S at 1.53 Å, 2 Hf at 2.18 to 2.76 Å and 5 O at 2.40 to 2.78 Å. One S lies between the sites, with 3 O at 1.53 to 1.54 Å and 5 Hf at 2.83 to 3.05 Å. A 3-fold site of O is empty, 1.13 Å from the O and 2.29 Å from the S. A 3-fold site of O is empty, 1.91 Å from the O and 2.70 Å from the S. The two empty sites are 2.83 Å apart. Those two atoms are 1.53 Å apart.", "relaxation_energy_eV": {"HSE06": 2.74, "DD-r²SCAN": 2.85, "HISS": 3.06, "r²SCAN": 2.5}, "phonon_energy_meV": {"HSE06": 60, "DD-r²SCAN": 61, "HISS": 62, "r²SCAN": 59}, "Huang_Rhys_factor": {"HSE06": 44.0, "DD-r²SCAN": 45.0, "HISS": 48.0, "r²SCAN": 41.0}}, {"charge": 5, "net_spin_μB": 1, "structure_in_HSE06": "One O lies between the sites, with 1 S at 1.55 Å, 3 Hf at 2.20 to 2.86 Å and 5 O at 2.48 to 2.82 Å. One S lies between the sites, with 2 O at 1.55 Å and 5 Hf at 2.59 to 3.08 Å. A 3-fold site of O is empty, 1.03 Å from the O and 2.20 Å from the S. A 3-fold site of O is empty, 2.00 Å from the O and 2.85 Å from the S. The two empty sites are 2.83 Å apart. Those two atoms are 1.55 Å apart.", "relaxation_energy_eV": {"HSE06": 1.59, "DD-r²SCAN": 1.67, "HISS": 1.66, "r²SCAN": 1.59}, "phonon_energy_meV": {"HSE06": 30, "DD-r²SCAN": 31, "HISS": 31, "r²SCAN": 29}, "Huang_Rhys_factor": {"HSE06": 46.0, "DD-r²SCAN": 49.0, "HISS": 48.0, "r²SCAN": 48.0}}], "electron_capture": {"reaction": "S_O(+6) + e⁻ → S_O(+5)", "centre": "attractive", "energy_released_eV": {"HSE06": 2.86, "DD-r²SCAN": 3.3, "HISS": 3.05, "r²SCAN": 2.67}, "barrier_rests_on_an_extended_curve_in": "HSE06, DD-r²SCAN, HISS and r²SCAN", "barrier_on_the_curves_eV": {"HSE06": "0.2 to 0.3, by where the extension begins", "HISS": "0.2 to 0.3, by where the extension begins"}, "Marcus's_barrier_eV": {"HSE06": 0.06, "DD-r²SCAN": 0.12, "HISS": 0.05, "r²SCAN": 0.05}, "emitted_light_eV": {"HSE06": 1.27, "DD-r²SCAN": 1.63, "HISS": 1.39, "r²SCAN": 1.08}, "absorbed_light_that_frees_the_carrier_eV": {"HSE06": 5.59, "DD-r²SCAN": 6.16, "HISS": 6.1}, "doubts_on_the_cross_section": "An attractive centre often captures much faster through its hydrogen-like states.", "direct_multiphonon_cross_section_at_300_K_cm²": {"DD-r²SCAN": 6.8e-20, "r²SCAN": 1.1e-17}, "in_HSE06": {"coupling_eV_per_u½Å": 0.0007, "coupling_taken_at": "S_O(+5)", "Sommerfeld_factor_at_300_K": 63.0}}, "hole_capture": {"reaction": "S_O(+5) + h⁺ → S_O(+6)", "centre": "repulsive", "energy_released_eV": {"HSE06": 2.86, "DD-r²SCAN": 3.28, "HISS": 3.53, "r²SCAN": 1.91}, "barrier_on_the_curves_eV": {"HSE06": 0.0, "DD-r²SCAN": 0.03, "HISS": 0.03, "r²SCAN": 0.06}, "Marcus's_barrier_eV": {"HSE06": 0.06, "DD-r²SCAN": 0.11, "HISS": 0.14, "r²SCAN": 0.0}, "emitted_light_eV": {"HSE06": 0.12, "DD-r²SCAN": 0.42, "HISS": 0.47}, "absorbed_light_that_frees_the_carrier_eV": {"HSE06": 4.45, "DD-r²SCAN": 4.95, "HISS": 5.19, "r²SCAN": 3.5}, "no_cross_section": "No usable electron–phonon coupling was obtained."}, "agreement_between_methods": {"the_level_lies": {"in the gap's upper half": "HSE06 and HISS", "in the gap's lower half": "DD-r²SCAN and r²SCAN"}, "the_lower_barrier_on_the_curves_is": {"the hole's": "DD-r²SCAN and r²SCAN"}, "the_electron's_capture_is": {"inverted": "HSE06, DD-r²SCAN, HISS and r²SCAN"}, "the_hole's_capture_is": {"inverted": "HSE06, DD-r²SCAN and HISS", "not inverted": "r²SCAN"}, "range_of_λ_among_the_hybrids_as_percent_of_its_mean": 9}, "atoms_in_HSE06": {"orbital_that_takes_the_carrier": "By Löwdin's projections at x = 0.5 and one k-point, which can make like atoms differ, it has 37% on S1 (mostly p), 17% on O3 (mostly p), 12% on Hf5 (mostly d) and 5% on O2 (mostly p), and 2% on the half of the atoms that is furthest from the defect.", "bonds_and_near_distances_that_change_most_Å_from_+6_to_+5": ["O3–S1 1.543 → 2.147", "Hf4–O3 2.428 → 2.150", "Hf5–S1 2.825 → 2.590", "Hf7–O3 2.371 → 2.205", "Hf6–O3 2.302 → 2.150", "Hf5–O1 2.952 → 2.856"], "columns": "atom | place at x = 0, in Å from the defect's middle | move to x = 1, in Å | moments at x = 0 and 1, in μB | Bader charges likewise", "nearest_atoms": ["S1 | 0.28 -0.38 1.33 | 0.08 0.20 0.07 | 0.00 0.39 | 2.59 1.73", "O1 | -0.09 0.27 -0.01 | 0.01 0.10 0.02 | 0.00 0.08 | -1.40 -1.36", "O2 | -0.45 0.52 2.34 | -0.07 0.04 0.10 | 0.00 0.09 | -1.40 -1.35", "O3 | -0.59 -1.66 1.32 | -0.24 -0.31 0.07 | 0.00 0.19 | -1.42 -1.26", "O4 | -2.31 -1.66 -1.92 | 0.01 0.00 0.01 | 0.00 0.00 | -1.41 -1.42", "Hf1 | 1.78 -0.15 -1.06 | 0.00 0.02 0.01 | 0.00 0.01 | 2.70 2.70", "Hf2 | -1.69 2.47 -0.46 | 0.02 -0.01 0.00 | 0.00 0.00 | 2.76 2.76", "Hf3 | -1.13 -0.49 -3.17 | 0.00 0.00 0.01 | 0.00 0.00 | 2.78 2.77", "Hf4 | -1.68 -2.98 -0.40 | 0.00 0.05 0.06 | 0.00 0.02 | 2.75 2.75", "Hf5 | 1.08 2.29 1.80 | 0.03 -0.02 -0.02 | 0.00 0.07 | 2.73 2.69", "O5 | 2.05 -1.67 0.41 | 0.00 0.06 0.03 | 0.00 0.00 | -1.38 -1.38", "O6 | -0.73 2.96 1.34 | 0.02 0.01 -0.01 | 0.00 0.01 | -1.35 -1.35", "O7 | 2.42 1.00 0.65 | 0.09 0.02 -0.03 | 0.00 0.04 | -1.41 -1.40", "O8 | 0.59 0.50 -2.54 | -0.01 0.01 0.00 | 0.00 0.00 | -1.36 -1.37", "Hf6 | -2.37 -0.59 2.31 | 0.06 -0.08 -0.06 | 0.00 0.01 | 2.74 2.75", "Hf7 | 1.08 -3.29 1.76 | -0.13 0.07 -0.02 | 0.00 0.00 | 2.75 2.78"]}, "curves_in_HSE06": {"columns": "x | Q in u½Å | the cell's energy in eV above its own minimum, of S_O(+6) | of S_O(+5). Brackets mark a point that the curve leaves out, as one charge's electrons are changing their state there or before it, and a dash one that wasn't obtained.", "points": ["-0.47 | -1.86 | 2.665 | (4.184)", "-0.37 | -1.47 | 1.451 | (2.949)", "-0.26 | -1.05 | 0.629 | (2.099)", "-0.19 | -0.74 | 0.277 | (1.720)", "0.00 | 0.00 | 0.000 | (1.302)", "0.25 | 0.99 | 0.296 | 0.874", "0.50 | 1.99 | 0.918 | 0.424", "0.75 | 2.98 | 1.662 | 0.109", "1.00 | 3.98 | 2.453 | 0.000", "1.28 | 5.10 | 3.376 | 0.137", "1.59 | 6.34 | 4.403 | 0.594", "1.92 | 7.62 | (5.470) | 1.404", "2.25 | 8.93 | – | 2.612"]}, "host_crystal": {"primitive_cell_Å": ["5.1136 0.0000 -0.0068", "0.0000 5.1816 0.0000", "-0.8647 0.0000 5.2237"], "supercell_matrix": [[-1, 2, -1], [1, 2, 1], [2, -1, -1]], "nearest_image_Å": 12.4, "means_over_directions_in_r²SCAN": {"optical_permittivity": 4.55, "static_permittivity": 17.6, "mean_longitudinal_optical_phonon_meV": 83}, "masses_of_one_band_and_valley_in_HSE06": {"electron": {"density_of_states": 1.6, "harmonic_mean": 1.3}, "hole": {"density_of_states": 3.1, "harmonic_mean": 2.7}}}, "notes_on_the_results": {"notes_with_values_in_HSE06_unless_they_name_another_method": ["In S_O(+6), S has left its site.", "The search for starts, in HSE06 or r²SCAN, met a state well under its own lowest S_O(+6), at this charge or another, in which the host had rearranged further or another defect had formed. That state wasn't taken as a start.", "This S_O(+5) lies 1.12 eV above the lowest that was found at that charge, and so is metastable. The level between the two charges' lowest states is at 1.74 eV from the valence band's edge.", "In S_O(+5), S has left its site.", "S_O(+5) is never the lowest charge (a negative U), by at least 0.71 eV: +6 and +4 are equal at 1.03 eV from the valence band's edge.", "In HSE06, DD-r²SCAN, HISS and r²SCAN the charge correction of S_O(+6) is large or fits poorly, so the level is less sure.", "In HSE06, DD-r²SCAN and HISS the charge correction of S_O(+5) is large or fits poorly, so the level is less sure.", "In HSE06, DD-r²SCAN, HISS and r²SCAN the carrier changes its orbital on the defect between the minima. The curves keep to one orbital, so barriers beyond that change are less sure."]}, "run_times": ["HSE06 relaxation and search for lower electronic states in our DFT code, 4 runs (144 atoms): 34 to 48 s each on one H200.", "HSE06 in our DFT code: both charges' relaxations, the points of both curves, and the searches for lower electronic states (144 atoms): 234 s on one H200.", "HSE06 relaxation of the perfect supercell, and band edges in the primitive cell, in our DFT code (144 atoms): 19 s on one H200.", "HSE06 electron–phonon couplings with the band edges in our DFT code (144 atoms): 157 s on one H200.", "DD-r²SCAN in our DFT code: both charges' relaxations, the points of both curves, and the searches for lower electronic states (144 atoms): 347 s on one H200.", "DD-r²SCAN relaxation of the perfect supercell, and band edges in the primitive cell, in our DFT code (144 atoms): 17 s on one H200.", "HISS in our DFT code: both charges' relaxations, the points of both curves, and the searches for lower electronic states (144 atoms): 325 s on one H200.", "HISS relaxation of the perfect supercell, and band edges in the primitive cell, in our DFT code (144 atoms): 49 s on one H200.", "r²SCAN in our DFT code: both charges' relaxations, the points of both curves, and the searches for lower electronic states (144 atoms): 1,221 s on 32 vCPUs (AMD EPYC).", "r²SCAN relaxation of the perfect supercell, and band edges in the primitive cell, in our DFT code (144 atoms): 20 s on 32 vCPUs (AMD EPYC)."]}